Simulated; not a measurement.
{"material": "amorphous SiO₂/largely crystalline HfO₂ with an oxide layer of 75% Tb and 25% Pr", "family": "dipole layers between amorphous silica and largely crystalline hafnia", "design": {"dopant": "Pr", "codopant": "Tb", "share": 75}, "added_cations_1e14_per_cm2": {"Pr": 1.81, "Tb": 5.44}, "method": "Learned potentials made this structure. NEP89 quenched the two films, and PET-MAD relaxed them, and then, with every mass set to 25 u, melted the middle of the stack at 5000 K, held it at 3200 K for 4.5 ps, cooled it to 1400 K in 9 ps and then to 100 K, and relaxed it. r²SCAN in our DFT code at 500 eV (PAW, Γ point, dipole correction) then relaxed it for up to 12 steps, towards 0.12 eV/Å. Atoms tagged 0 stayed where the potentials put them, and those tagged 2 moved as one body. The undoped stacks' and crystalline oxides' values were calculated beforehand in our DFT code, with the same PAW files. A threshold shift is the vacuum step of a blank, which is the same stack with a layer of HfO₂, less this stack's. The learned potential is poor for open 4f shells, so it melted La in place of Pr, and only the DFT relaxation tells the two apart. There Pr is trivalent, with its 4f electrons held in the core, so their levels are left out of the gap. The learned potential is poor for open 4f shells, so it melted Y in place of Tb, and only the DFT relaxation tells the two apart. There Tb is trivalent, with its 4f electrons held in the core, so their levels are left out of the gap.", "check_against_measurements": "This method missed its check: for six elements, differences between mean shifts were 0.32 V off, where 0.25 was allowed and predicting no change gives 0.44. That supports a large change's direction, and not its size. The other quantities are unchecked. No measured shift was compared for Pr. No measured shift was compared for Tb.", "limits": "There is no silicon channel, gate metal or fixed charge, and the layer was put at the interface by hand. The potentials have no explicit long-range electrostatics. PET-MAD's energies favour large dipoles more than r²SCAN's do, so it probably exaggerates differences between layers. The slab's free faces can set its gap. The melt's height is fixed by an assumed volume for each oxide, which the added thickness mostly repeats.", "note": "This is one small glass. Its step scatters from glass to glass by 0.6 to 1.2 V, depending on the layer, so only the mean of many is a prediction. A state's shares are as our DFT code divides it among the atoms, and another division would give other shares.", "caution": "Some of these results are doubtful; see the notes after them.", "zero_of_the_shifts": "The blank only adds HfO₂ to HfO₂, which should shift nothing, yet its vacuum step lies 0.26 ± 0.05 V from that of the stack with no layer, for an unknown cause. So the zero of these shifts is unsure by about that much, and those from the blank were mostly more negative than the measured ones.", "threshold_shift_of_all_cells_V": {"mean": -0.464, "standard_error": 0.074, "cells": 128, "mean_from_the_stack_with_no_layer": -0.199}, "r2SCAN": {"vacuum_step_hafnia_less_silica_eV": -0.971, "slab_gap_eV": 4.222, "highest_filled_state_shares": {"Si": 0.01, "O": 0.94, "Hf": 0.05, "Tb": 0.0, "Pr": 0.0}, "lowest_empty_state_shares": {"Si": 0.0, "O": 0.4, "Hf": 0.6, "Tb": 0.0, "Pr": 0.0}, "threshold_shift_V": -1.111, "largest_force_left_eV_per_angstrom": 0.234, "dopants": {"Pr": {"effective_coordination_number": 5.16, "oxygen_bond_angstrom": 2.406, "share_of_its_oxygens_on_Si": 0.45, "share_of_its_oxygens_on_Hf": 0.55}, "Tb": {"effective_coordination_number": 4.83, "oxygen_bond_angstrom": 2.231, "share_of_its_oxygens_on_Si": 0.64, "share_of_its_oxygens_on_Hf": 0.36}}, "Si_O_Si_bridges": 40, "oxygens_on_one_Si": 16, "O_O_bonds": 0}, "structure_from_the_learned_potentials": {"cell_angstrom": [10.5, 10.5, 29.0], "elements": "Si Si Si O O Si O Si O O O O O Si O Si O Si O O O Si O O Si O O O O O Si Si Si O Si Si O Si O O O O Si O Si O O O O O Si Si O O O Si Si O O O Si O O Si O O O O O O O O Hf O O O Hf O O O O O O O O O O O Hf Hf O O O O Hf O Hf Hf Hf Hf Hf O O O O Hf O Hf O Hf Hf O O O O Hf O O Hf O Hf Hf Hf O O Hf Hf O Hf Hf O O O O Hf O O O O O O O O O O O O O Tb Tb O O Pr O Pr O Tb O O O Tb Tb Tb O", "tags": "10000010011110101010001000001111110011000001101000111111111011110110100012221221221222211111122111212121121212221121112221122111221221211122122111111111111111111111", "positions_angstrom": [[5.561, 7.182, 13.526], [4.351, 6.326, 8.71], [2.448, 8.462, 7.861], [2.838, 4.144, 6.021], [7.627, 9.33, 5.163], [5.653, 1.527, 7.61], [5.271, 0.885, 9.186], [7.677, 0.293, 5.858], [6.146, 0.677, 6.291], [2.9, 5.768, 12.717], [9.473, 7.278, 13.162], [3.957, 6.198, 10.266], [5.268, 8.585, 12.75], [7.079, 5.138, 5.963], [3.4, 9.44, 11.04], [1.261, 4.443, 6.271], [1.829, 3.989, 10.3], [0.442, 7.311, 6.212], [4.812, 0.747, 11.906], [1.574, 8.473, 6.478], [0.241, 3.421, 5.47], [9.214, 2.897, 5.786], [8.088, 9.54, 13.602], [8.537, 1.519, 5.127], [8.112, 7.9, 5.793], [5.745, 7.101, 8.552], [7.882, 7.853, 7.414], [10.353, 6.924, 7.662], [9.653, 3.874, 9.911], [1.492, 8.333, 12.962], [9.898, 7.255, 9.206], [10.116, 10.344, 10.185], [8.512, 8.056, 14.125], [0.351, 6.188, 10.047], [7.291, 6.694, 8.403], [4.309, 4.074, 6.699], [7.139, 0.006, 11.208], [8.241, 0.155, 12.441], [3.362, 9.729, 8.209], [4.557, 2.524, 7.012], [8.149, 4.062, 5.402], [8.451, 0.153, 7.275], [8.473, 1.536, 8.144], [9.825, 8.841, 9.639], [2.52, 9.741, 9.763], [7.405, 5.312, 7.555], [1.718, 8.388, 9.305], [3.285, 7.091, 7.775], [7.002, 2.208, 8.214], [9.685, 7.836, 5.359], [5.982, 1.116, 10.725], [4.085, 5.407, 11.673], [8.372, 6.706, 9.593], [10.275, 2.814, 15.09], [9.732, 10.472, 11.742], [1.893, 9.131, 14.276], [4.226, 9.785, 12.422], [9.253, 1.034, 9.485], [1.266, 0.271, 10.074], [4.376, 4.826, 8.134], [10.237, 4.054, 14.055], [4.782, 6.701, 14.857], [7.076, 7.209, 14.17], [0.559, 4.506, 9.484], [0.984, 4.418, 7.89], [6.641, 2.55, 10.903], [3.335, 9.918, 13.763], [9.368, 2.627, 7.384], [8.18, 1.625, 13.101], [7.318, 6.586, 5.229], [1.026, 5.926, 5.633], [5.529, 4.662, 5.774], [1.099, 9.91, 19.798], [3.784, 6.444, 22.051], [6.271, 1.198, 23.81], [3.784, 9.944, 22.052], [6.336, 2.988, 19.775], [6.313, 6.444, 21.853], [1.066, 6.44, 21.874], [5.045, 2.941, 18.205], [6.27, 4.695, 23.807], [3.471, 1.19, 23.87], [9.917, 2.822, 18.524], [8.711, 8.192, 23.873], [1.025, 4.691, 23.83], [6.271, 8.2, 23.803], [9.04, 2.937, 22.058], [0.299, 3.75, 12.554], [6.324, 10.026, 19.715], [1.492, 5.971, 16.285], [7.988, 6.736, 18.321], [10.417, 4.87, 20.124], [0.109, 6.843, 17.953], [6.313, 9.951, 21.849], [2.322, 6.441, 23.453], [8.242, 1.222, 16.745], [1.335, 6.589, 19.696], [9.35, 4.859, 18.23], [10.158, 1.189, 22.353], [9.037, 0.978, 18.454], [7.564, 9.942, 23.438], [2.437, 8.461, 19.482], [1.067, 9.942, 21.872], [2.316, 1.104, 19.861], [2.389, 4.682, 19.823], [2.322, 2.94, 23.453], [0.576, 4.575, 17.234], [10.155, 4.689, 22.356], [5.603, 8.121, 20.079], [7.563, 6.442, 23.44], [2.322, 9.941, 23.454], [9.04, 9.94, 22.056], [2.09, 8.023, 15.557], [2.455, 2.837, 18.023], [6.315, 2.94, 21.85], [1.117, 2.969, 19.672], [5.094, 4.725, 20.186], [7.5, 1.355, 19.685], [7.563, 2.938, 23.439], [3.471, 8.191, 23.87], [4.902, 4.694, 22.334], [3.685, 4.609, 18.246], [6.418, 6.268, 19.607], [1.068, 2.935, 21.871], [3.786, 2.942, 22.054], [9.217, 8.292, 17.702], [3.774, 1.28, 18.499], [2.803, 0.23, 17.117], [4.901, 8.195, 22.332], [4.903, 1.194, 22.333], [10.445, 8.168, 20.242], [1.027, 8.193, 23.83], [8.709, 4.688, 23.871], [2.64, 6.444, 18.038], [10.156, 8.192, 22.355], [8.245, 4.438, 16.656], [7.624, 4.485, 19.526], [7.983, 9.509, 18.738], [1.027, 1.193, 23.83], [8.713, 1.188, 23.872], [2.72, 2.625, 14.182], [9.041, 6.441, 22.061], [3.47, 4.693, 23.868], [10.343, 1.101, 20.265], [3.135, 4.804, 16.228], [5.471, 5.976, 12.419], [1.013, 10.371, 14.771], [5.343, 5.99, 17.907], [7.921, 2.683, 15.219], [0.813, 6.448, 12.413], [8.648, 4.316, 13.735], [6.016, 3.948, 15.143], [2.262, 2.505, 11.904], [5.051, 1.21, 20.247], [3.651, 8.513, 17.353], [8.847, 8.083, 15.761], [1.579, 1.666, 15.738], [0.597, 5.385, 14.534], [10.461, 9.956, 18.065], [5.11, 10.171, 18.176], [6.664, 5.768, 16.056], [4.089, 4.335, 14.296], [8.473, 3.386, 11.652], [4.19, 3.809, 11.874]]}, "structure_after_r2SCAN": {"cell_angstrom": [10.5, 10.5, 29.0], "elements": "Si Si Si O O Si O Si O O O O O Si O Si O Si O O O Si O O Si O O O O O Si Si Si O Si Si O Si O O O O Si O Si O O O O O Si Si O O O Si Si O O O Si O O Si O O O O O O O O Hf O O O Hf O O O O O O O O O O O Hf Hf O O O O Hf O Hf Hf Hf Hf Hf O O O O Hf O Hf O Hf Hf O O O O Hf O O Hf O Hf Hf Hf O O Hf Hf O Hf Hf O O O O Hf O O O O O O O O O O O O O Tb Tb O O Pr O Pr O Tb O O O Tb Tb Tb O", "tags": "10000010011110101010001000001111110011000001101000111111111011110110100012221221221222211111122111212121121212221121112221122111221221211122122111111111111111111111", "positions_angstrom": [[5.509, 7.591, 13.444], [4.351, 6.326, 8.71], [2.448, 8.462, 7.861], [2.838, 4.144, 6.021], [7.627, 9.33, 5.163], [5.653, 1.527, 7.61], [5.203, 0.953, 9.143], [7.677, 0.293, 5.858], [6.146, 0.677, 6.291], [2.705, 5.932, 12.708], [9.608, 7.73, 13.31], [3.893, 6.302, 10.246], [5.331, 8.936, 12.573], [7.079, 5.138, 5.963], [3.469, 9.62, 10.918], [1.261, 4.443, 6.271], [1.844, 4.073, 10.272], [0.442, 7.311, 6.212], [4.71, 1.031, 11.83], [1.574, 8.473, 6.478], [0.241, 3.421, 5.47], [9.214, 2.897, 5.786], [7.886, 9.815, 13.552], [8.537, 1.519, 5.127], [8.112, 7.9, 5.793], [5.745, 7.101, 8.552], [7.882, 7.853, 7.414], [10.353, 6.924, 7.662], [9.647, 3.95, 9.773], [1.508, 8.637, 12.527], [9.885, 7.293, 9.185], [10.086, 10.378, 10.202], [8.395, 8.363, 14.071], [0.344, 6.239, 10.023], [7.291, 6.694, 8.403], [4.309, 4.074, 6.699], [7.058, 0.245, 11.109], [8.139, 0.367, 12.36], [3.362, 9.729, 8.209], [4.557, 2.524, 7.012], [8.149, 4.062, 5.402], [8.451, 0.153, 7.275], [8.473, 1.536, 8.144], [9.799, 8.87, 9.646], [2.485, 9.796, 9.716], [7.405, 5.312, 7.555], [1.696, 8.42, 9.299], [3.285, 7.091, 7.775], [7.002, 2.208, 8.214], [9.685, 7.836, 5.359], [5.891, 1.33, 10.646], [3.916, 5.61, 11.698], [8.368, 6.728, 9.596], [10.066, 3.001, 14.968], [9.628, 10.536, 11.729], [1.767, 9.341, 13.937], [4.198, 10.038, 12.308], [9.249, 1.074, 9.483], [1.227, 0.314, 10.063], [4.376, 4.826, 8.134], [10.168, 4.12, 13.812], [4.859, 7.589, 14.916], [7.092, 7.357, 13.8], [0.576, 4.565, 9.462], [0.984, 4.418, 7.89], [6.456, 2.8, 10.772], [3.264, 10.121, 13.62], [9.368, 2.627, 7.384], [8.077, 1.856, 12.951], [7.318, 6.586, 5.229], [1.026, 5.926, 5.633], [5.529, 4.662, 5.774], [1.057, 10.355, 19.224], [3.569, 6.804, 21.58], [6.056, 1.558, 23.339], [3.569, 10.303, 21.581], [6.157, 3.308, 19.318], [6.099, 6.804, 21.382], [0.852, 6.8, 21.403], [4.861, 3.269, 17.767], [6.056, 5.055, 23.336], [3.257, 1.55, 23.4], [9.635, 3.165, 18.14], [8.496, 8.552, 23.402], [0.811, 5.05, 23.359], [6.056, 8.56, 23.332], [8.826, 3.297, 21.587], [0.252, 3.536, 12.422], [6.081, 10.368, 19.267], [1.275, 6.233, 16.001], [7.81, 7.053, 18.047], [10.223, 5.202, 19.752], [-0.056, 7.096, 17.52], [6.098, 10.311, 21.378], [2.108, 6.801, 22.982], [7.744, 1.675, 16.554], [1.185, 6.962, 19.29], [9.187, 5.201, 17.903], [9.944, 1.549, 21.882], [8.782, 1.32, 18.119], [7.349, 10.302, 22.967], [2.232, 8.731, 19.264], [0.853, 10.302, 21.401], [2.175, 1.557, 19.565], [2.227, 5.005, 19.426], [2.108, 3.299, 22.982], [0.588, 4.822, 17.169], [9.941, 5.048, 21.885], [5.346, 8.475, 19.614], [7.349, 6.802, 22.969], [2.108, 10.301, 22.983], [8.825, 10.3, 21.585], [1.91, 8.215, 15.178], [2.314, 3.085, 17.551], [6.101, 3.3, 21.379], [0.925, 3.376, 19.175], [4.901, 5.052, 19.735], [7.296, 1.67, 19.408], [7.349, 3.298, 22.968], [3.256, 8.551, 23.398], [4.687, 5.053, 21.863], [3.532, 4.944, 17.881], [6.21, 6.62, 19.239], [0.853, 3.295, 21.4], [3.572, 3.302, 21.583], [9.111, 8.632, 17.618], [3.583, 1.582, 18.136], [2.308, 0.27, 17.23], [4.686, 8.555, 21.861], [4.688, 1.553, 21.862], [10.163, 8.547, 19.644], [0.812, 8.552, 23.359], [8.495, 5.048, 23.4], [2.492, 6.811, 17.678], [9.942, 8.551, 21.884], [8.293, 4.906, 16.205], [7.414, 4.8, 19.06], [7.775, 9.857, 18.428], [0.812, 1.553, 23.359], [8.498, 1.548, 23.401], [2.637, 2.649, 14.154], [8.826, 6.801, 21.59], [3.255, 5.053, 23.397], [10.184, 1.418, 19.787], [2.992, 5.217, 15.9], [5.186, 6.281, 12.529], [0.849, 10.559, 14.406], [5.142, 6.405, 17.548], [7.705, 3.082, 14.975], [0.702, 6.712, 12.31], [8.653, 4.564, 13.372], [5.928, 4.42, 15.014], [2.254, 2.514, 11.827], [4.836, 1.55, 19.785], [3.625, 8.693, 16.895], [8.479, 8.338, 15.708], [1.28, 1.772, 15.599], [0.508, 5.453, 14.273], [10.219, 10.384, 17.576], [4.932, 10.536, 17.661], [6.679, 6.298, 15.874], [3.97, 4.366, 14.186], [8.396, 3.523, 11.44], [4.092, 4.015, 11.896]]}, "notes_on_the_results": {"known_limit": "Where our DFT code holds a lanthanide's 4f shell in the core, it uses pslibrary's PAW files with an added f projector. That projector was set by agreement with VASP, so a repeat in VASP isn't wholly independent. "}, "run_times": ["melt and quench of 2 cells with the learned potential PET-MAD, 64 runs (164 atoms): 2,642 to 5,636 s each on 4 vCPUs (AMD EPYC, Intel Xeon).", "r²SCAN relaxation in our DFT code, 128 runs (164 atoms): 145 to 1,518 s each on 16 vCPUs (AMD EPYC, Intel Xeon).", "HSE06 single point in our DFT code, 4 runs (164 atoms): 459 to 726 s each on 16 vCPUs (AMD EPYC)."]}